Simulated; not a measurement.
{"fragment": "CH3N", "formula": "CH3N", "face": "RuAl(100)", "about": "Part of a network of reactions for the thermal atomic layer deposition of RuAl on itself. The slab was cut from the crystal at rev-vdW-DF2's lattice (a = 2.993 Å), and is 8.8 Å thick, with its lowest 57% of atoms held and Al outermost. In rev-vdW-DF2 it had the lowest surface energy of 8 endings of 5 low-index faces that aren't polar, each in its smallest cell, at chemical potentials midway between those of the film's equilibria with its two neighbouring solids. In rev-vdW-DF2's tests of this slab with Cl, CO and an adatom, a finer k-mesh than the energies' moved an energy of adsorption by up to 0.02 eV (0.9%), a wider cell (where the site was the same) by 0.02 eV (0.9%), and more held layers by 0.02 eV (1.2%), where the percentages are of those energies' mean size.", "method": "Plane-wave PAW DFT. rev-vdW-DF2 made the structures and vibrations, from starts that learned potentials proposed, and r²SCAN+rVV10, optB88-vdW and RPBE are single points on those structures. optB88-vdW is close kin to rev-vdW-DF2, so their agreement shows little, and RPBE has no dispersion, so it binds large fragments too weakly. A star marks what is adsorbed. Each fragment is alone in its cell on a clean face, where a film that grows is crowded and rough. Energies are electronic, with no zero-point energy unless they say so. The slab is Al48Ru36, with its lowest 48 atoms held, in a cell of 1.07 nm² by 25 Å, with a dipole correction. Its k-mesh is 2×2 shifted for structures and 3×3 for energies, which are extrapolated from a Gaussian smearing of 0.2 eV. Each energy had a search for lower electronic states. rev-vdW-DF2's also tested for a magnet, and the other methods have spin only where it found one. Free molecules and solids were relaxed in rev-vdW-DF2 too, in cells and meshes of their own, and each method has one cutoff for them and the slab. Atoms count as bonded within 1.22 times the sum of their covalent radii plus 0.1 Å, and hollows of different stacking aren't told apart. Wavenumbers are with the slab held still, so by the reduced mass the stretch of a bond to one of its atoms is too low, by up to about half where that atom is much the lighter.", "search": "The learned potential PET-MAD relaxed 40 starts, which were made by docking it at random sites. It then tried 16 changes to the lowest. Another learned potential relaxed 96 more starts. DFT relaxed 4 of the proposed structures.", "known_errors": ["Against 9 binding energies of H, O and small molecules on Ru, Rh and Ir, derived from measurements, the mean absolute error was 0.33 eV (29% of the mean size) in rev-vdW-DF2, 0.49 (43%) in r²SCAN+rVV10, 0.33 (29%) in optB88-vdW and 0.29 (25%) in RPBE. In rev-vdW-DF2, all of them were too strong. RPBE's error is mostly that of NH₃ and two alkanes, which it binds too weakly or not at all. In rev-vdW-DF2, 7 differences between them of over 0.2 eV (0.61 on average) were 25% off, and 100% had the right sign. So rev-vdW-DF2 missed our pass mark (0.2 eV and 25%, with differences under 50% off and 85% right in sign). Trends between faces are barely tested. No measured case had a halogen, a precursor or a large ligand, or was on Mo or a compound.", "A random 75 early fragments were searched again, about three times as hard and from another seed. In rev-vdW-DF2 that found a state over 0.1 eV lower (3% of a mean formation energy) in 6 of them, by at most 0.8 eV. The larger ones among them had had about 50 to 65 starts on PET-MAD, where later ones have 112."], "first_starts_that_became_something_else_on_PET-MAD": {"HCN* + 2 H*": 1}, "formation_energy_eV": {"reaction": "CH4(g) + NH3(g) → CH3N* + 2 H2(g)", "rev-vdW-DF2": 0.65, "r²SCAN+rVV10": 0.89, "optB88-vdW": 0.53, "RPBE": 1.37, "range": "0.84 eV, 98% of their mean size (0.36 eV without RPBE)", "signs": "agree"}, "in_rev-vdW-DF2": {"bonded": "N to 2 Al", "bonds_to_the_slab_Å": {"N5–Al(s)": [1.89, 1.89]}, "own_bonds_Å": {"C1–H2": 1.12, "C1–H3": 1.12, "C1–H4": 1.1, "C1–N5": 1.45}, "bader_charge_e": -1.45, "bader_charges_e": {"C1": 0.34, "H2": -0.06, "H3": -0.06, "H4": 0.01, "N5": -1.68}, "work_function_eV": {"clean": 3.36, "with_it": 3.39}, "largest_move_of_a_slab_atom_Å": 0.15, "wavenumbers_cm-1": "107 162 232 244 353 503 1053 1073 1093 1385 1388 1433 2750 2780 2915", "structure_Å": "C1 0.00 0.00 2.32; H2 -0.37 1.05 2.34; H3 1.11 0.06 2.34; H4 -0.31 -0.46 3.28; N5 -0.50 -0.75 1.19; Al(s) -2.04 -0.48 0.12; Al(s) 0.35 -2.07 0.13"}, "run_times": ["a search for a fragment's poses with the learned potential PET-MAD (89 atoms): 179 s on 16 vCPUs (AMD EPYC).", "relaxations with a learned potential, and not DFT (89 atoms): 10 s on one shared H100.", "rev-vdW-DF2 relaxation of a slab, 5 runs (84 to 89 atoms): 28 to 148 s each on 16 vCPUs (AMD EPYC).", "rev-vdW-DF2 single point on a slab, with a search for lower electronic states, 3 runs (84 to 89 atoms): 19 to 321 s each on 16 vCPUs (AMD EPYC).", "r²SCAN+rVV10 single point on a slab, with a search for lower electronic states, 2 runs (84 to 89 atoms): 89 to 157 s each on 16 vCPUs (AMD EPYC).", "optB88-vdW single point on a slab, with a search for lower electronic states, 2 runs (84 to 89 atoms): 42 to 63 s each on 16 vCPUs (AMD EPYC).", "RPBE single point on a slab, with a search for lower electronic states, 2 runs (84 to 89 atoms): 21 to 51 s each on 16 vCPUs (AMD EPYC).", "rev-vdW-DF2 force constants of an adsorbate by finite differences in the DFT code (89 atoms): 394 s on 16 vCPUs (AMD EPYC)."]}